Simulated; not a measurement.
{"step": "Ta(C2H5)(CH3)3Cl* → Ta(C2H4)(CH3)3Cl* + H*", "face": "Al₃Ta(110)", "about": "Part of a network of reactions for the thermal atomic layer deposition of Al3Ta on itself. The slab was cut from the crystal at rev-vdW-DF2's lattice (a = 3.846, c = 8.550 Å), and is 8.1 Å thick, with its lowest 57% of atoms held and Al outermost. In rev-vdW-DF2 it had the lowest surface energy of 23 endings of 9 low-index faces that aren't polar, each in its smallest cell, at chemical potentials midway between those of the film's equilibria with its two neighbouring solids. In rev-vdW-DF2's tests of this slab with Cl, CO and an adatom, a finer k-mesh than the energies' moved an energy of adsorption by up to 0.01 eV (0.7%), a wider cell (where the site was the same) by 0.01 eV (0.6%), and more held layers by 0.04 eV (2.3%), where the percentages are of those energies' mean size.", "method": "Plane-wave PAW DFT in our DFT code. rev-vdW-DF2 made the structures and vibrations, from starts that learned potentials proposed, and r²SCAN+rVV10, optB88-vdW and RPBE are single points on those structures. optB88-vdW is close kin to rev-vdW-DF2, so their agreement shows little, and RPBE has no dispersion, so it binds large fragments too weakly. A star marks what is adsorbed. Each fragment is alone in its cell on a clean face, where a film that grows is crowded and rough. Energies are electronic, with no zero-point energy unless they say so. The slab is Al66Ta18, with its lowest 48 atoms held, in a cell of 1.40 nm² by 27.5 Å, with a dipole correction. Its k-mesh is 2×2 shifted for structures and 3×3 for energies, which are extrapolated from a Gaussian smearing of 0.2 eV. Each energy had a search for lower electronic states. rev-vdW-DF2's also tested for a magnet, and the other methods have spin only where it found one. Wavenumbers are with the slab held still, so by the reduced mass the stretch of a bond to one of its atoms is too low, by up to about half where that atom is much the lighter. Reactants and products are each at their lowest found, and apart, from runs that aren't among those timed here. Atoms count as bonded within 1.22 times the sum of their covalent radii plus 0.1 Å, and hollows of different stacking aren't told apart.", "search": "The learned potential PET-MAD began 18 scans and 40 guesses with the bonds half made, and refined the lowest, which it also tried at 24 other places. Another learned potential climbed from 32 copies of the lowest tops. A second search began from a low pose of Ta(C2H5)(CH3)3Cl* that DFT had relaxed, and DFT also tried pulling that apart. DFT tried 4 of the lowest paths, and a lower one may exist. Moves between sites and conformers are taken to be faster than the step. One calculator jumped between all these structures, which is the likely cause of any warning on its trajectory's energy.", "known_errors": ["Against 15 barriers of small molecules on Ru, Rh, Ir and NiAl, derived from measurements (three are those of functionals that match molecular beams, one of them RPBE), the mean absolute error was 0.41 eV (46% of the mean size) in rev-vdW-DF2, 0.50 (55%) in r²SCAN+rVV10, 0.35 (39%) in optB88-vdW and 0.16 (18%) in RPBE. On average rev-vdW-DF2 put the 7 from the gas 0.56 eV (77%) too low, the 5 splittings on the surface 0.29 eV (31%) too low and the 3 recombinations 0.28 eV (22%) too high. In rev-vdW-DF2, 29 differences between them of over 0.2 eV (0.87 on average) were 58% off, and 86% had the right sign. So rev-vdW-DF2 missed our pass mark (0.2 eV and 25%, with differences under 50% off and 85% right in sign). RPBE met it. Trends between faces are barely tested. No measured case had a halogen, a precursor or a large ligand, or was on Mo or a silicide.", "In all 26 whole reactions that were checked against tabulated enthalpies (of metal halides, carbonyls and RuO₄), all four methods put the way from the gaseous precursor to the film too far uphill, by a mean 1.6 to 1.9 eV a molecule (47% to 57% of the mean size). Their spread doesn't show this error, and how it's shared among the steps is unknown.", "A random 162 steps were searched again on PET-MAD alone, about three times as hard and from another seed. In rev-vdW-DF2 its top was over 0.1 eV lower (about 14% of a typical barrier) in 24, and that much higher in 11. Only 10 of the lower ones were converged saddles that lead to the products, and those were at most 0.5 eV lower.", "As a test of the program alone, VASP made r²SCAN+rVV10 single points on the same structures for 1099 steps of smaller fragments without spin. Its barriers differed from our DFT code's by a mean 0.004 eV (0.6% of their mean size), and by at most 0.03."], "outcome": "The top is a saddle that was converged on DFT's forces, with a negative curvature along its mode. DFT relaxations from its two sides gave the structures before and after it. Those could stop at 0.05 eV/Å, so either may be a shelf and no true minimum.", "top_above_the_reactants_eV": {"rev-vdW-DF2": 0.86, "r²SCAN+rVV10": 0.91, "optB88-vdW": 0.88, "RPBE": 0.88, "range": "0.05 eV, 6% of their mean size (0.05 eV without RPBE)"}, "reaction_energy_eV": {"rev-vdW-DF2": 0.47, "r²SCAN+rVV10": 0.44, "optB88-vdW": 0.45, "RPBE": 0.39, "range": "0.08 eV, 18% of their mean size (0.03 eV without RPBE)", "signs": "agree"}, "rates": {"about": "By transition-state theory, at kT/h over the highest in free energy of the top and the two sides, with no tunnelling, diffusion or count of equivalent paths. Where two fragments meet, a constant is per site, and is to be multiplied by both coverages. The adsorbate's atoms vibrate harmonically on a rigid slab, with imaginary modes and those under 50 cm⁻¹ raised to that, which understates the entropy of what is loosely bound.", "°C": [200, 300, 400], "forward": {"rev-vdW-DF2_zero_point_change_to_the_top_eV": -0.12, "rev-vdW-DF2_prefactor_over_the_top_at_300_°C_per_s": "3.5e+12", "log10_rate_constant_per_s": {"rev-vdW-DF2": [4.6, 6.0, 7.0], "r²SCAN+rVV10": [4.1, 5.6, 6.7], "optB88-vdW": [4.4, 5.8, 6.9], "RPBE": [4.4, 5.8, 6.9], "range": [0.5, 0.4, 0.3], "range_without_RPBE": [0.5, 0.4, 0.3]}}, "backward": {"rev-vdW-DF2_zero_point_change_to_the_top_eV": 0.06, "rev-vdW-DF2_prefactor_over_the_top_at_300_°C_per_s": "4.2e+12", "log10_rate_constant_per_s": {"rev-vdW-DF2": [7.7, 8.6, 9.2], "r²SCAN+rVV10": [7.0, 8.0, 8.6], "optB88-vdW": [7.4, 8.3, 8.9], "RPBE": [6.7, 7.8, 8.5], "range": [1.0, 0.8, 0.7], "range_without_RPBE": [0.7, 0.6, 0.6]}}}, "in_rev-vdW-DF2": {"apart": {"Ta(C2H5)(CH3)3Cl*": "Ta to 4 Al and 1 Ta; C to 1 Al (×3); Cl to 1 Al", "Ta(C2H4)(CH3)3Cl*": "Ta to 4 Al and 1 Ta; C to 1 Al (×3); Cl to 1 Al", "H*": "H to 2 Al"}, "along_the_path": {"before": {"eV_against_the_top_on_the_structures_mesh": -0.15, "parting_C5–H7_Å": 1.19, "bonded": "Ta to 4 Al and 1 Ta; C to 1 Al (×2); Cl to 1 Al"}, "top": {"eV_against_the_top_on_the_structures_mesh": 0.0, "parting_C5–H7_Å": 1.58, "bonded": "Ta to 4 Al and 1 Ta; C to 1 Al (×2); Cl to 1 Al"}, "after": {"eV_against_the_top_on_the_structures_mesh": -0.56, "parting_C5–H7_Å": 4.47, "bonded": "Ta to 4 Al and 1 Ta; H to 1 Al; C to 1 Al (×2); Cl to 1 Al"}}, "at_the_top": {"bonds_to_the_slab_Å": {"Ta1–Al(s)": [2.83, 2.98, 3.0, 3.34], "Ta1–Ta(s)": [2.9], "C9–Al(s)": [2.15], "C13–Al(s)": [2.12], "Cl21–Al(s)": [2.33]}, "own_bonds_Å": {"Ta1–C2": 2.44, "Ta1–C5": 2.63, "C2–C5": 1.41, "Ta1–H7": 1.91, "Ta1–C9": 2.47, "Ta1–C13": 2.56, "Ta1–C17": 2.28, "Ta1–Cl21": 2.65}, "bader_charge_e": -1.71, "bader_charges_e": {"Ta1": 1.4, "C2": -0.21, "C5": -0.06, "C9": -0.68, "C13": -0.72, "C17": -0.37, "Cl21": -0.78}, "work_function_eV": {"clean": 4.01, "with_it": 3.62}, "d_band_centre_of_the_bonded_atoms_when_clean_eV": 0.47, "largest_move_of_a_slab_atom_Å": 0.24, "wavenumbers_cm-1": "636i 57 71 79 107 133 146 166 199 214 229 241 248 284 303 314 317 323 343 350 382 406 436 439 451 528 644 655 683 721 736 830 835 879 1048 1095 1175 1186 1194 1212 1215 1353 1367 1379 1383 1391 1409 1413 1450 1506 2869 2884 2915 2941 2942 2971 2976 3007 3010 3038 3040 3114 3132", "structure_Å": "Ta1 0.00 0.00 1.71; C2 0.00 -0.60 4.08; H3 0.71 0.07 4.57; H4 -1.03 -0.55 4.46; C5 0.45 -1.82 3.56; H6 1.51 -2.08 3.64; H7 0.53 -1.81 1.98; H8 -0.23 -2.67 3.52; C9 0.87 2.25 2.26; H10 1.94 2.47 2.40; H11 0.31 3.20 2.17; H12 0.54 1.81 3.22; C13 -1.90 1.61 2.31; H14 -1.85 2.69 2.55; H15 -2.94 1.26 2.36; H16 -1.41 1.13 3.18; C17 2.22 -0.09 2.26; H18 2.86 0.55 1.63; H19 2.67 -1.09 2.21; H20 2.35 0.28 3.29; Cl21 -2.15 -1.47 2.19; Ta(s) -0.33 -0.10 -1.17; Al(s) -1.76 1.91 0.21; Al(s) 0.99 -2.27 0.05; Al(s) 1.05 2.08 0.12; Al(s) -1.79 -2.26 0.03"}}, "notes": ["Past the top further bonds part, to give TaH(CH3)3Cl* + C2H4*, so the path doesn't end at the equation's products, and any backward rate follows only from detailed balance."], "run_times": ["a search for a fragment's poses with the learned potential PET-MAD (105 atoms): 1,329 s on 16 vCPUs (AMD EPYC).", "a search for a step's saddles with the learned potential PET-MAD, 2 runs (105 atoms): 2,544 to 4,871 s each on 16 vCPUs (AMD EPYC).", "rev-vdW-DF2 search for a saddle and its ends in our DFT code, with the learned potential PET-MAD choosing the steps, 4 runs (105 atoms): 687 to 4,391 s each on 16 vCPUs (AMD EPYC).", "rev-vdW-DF2 relaxation of a slab in our DFT code (84 atoms): 35 s on 16 vCPUs (AMD EPYC).", "rev-vdW-DF2 single point on a slab in our DFT code, with a search for lower electronic states, 3 runs (84 to 105 atoms): 17 to 719 s each on 16 vCPUs (AMD EPYC, Intel Xeon).", "r²SCAN+rVV10 single point on a slab in our DFT code, with a search for lower electronic states, 2 runs (84 to 105 atoms): 101 to 168 s each on 16 vCPUs (AMD EPYC).", "optB88-vdW single point on a slab in our DFT code, with a search for lower electronic states, 2 runs (84 to 105 atoms): 38 to 60 s each on 16 vCPUs (AMD EPYC).", "RPBE single point on a slab in our DFT code, with a search for lower electronic states, 2 runs (84 to 105 atoms): 43 to 92 s each on 16 vCPUs (AMD EPYC).", "searches for saddles and their ends with a learned potential, and not DFT (105 atoms): 32 s on one shared H100.", "rev-vdW-DF2 force constants of an adsorbate by finite differences in our DFT code, 4 runs (105 atoms): 684 to 1,919 s each on 16 vCPUs (AMD EPYC, Intel Xeon)."]}